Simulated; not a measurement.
{"formula": "La4Ir3Ga16", "space_group": "P4/mmm", "property": "optical response and colour of a metal", "method": {"name": "r²SCAN", "program": "dft", "known_error": "In our tests on 21 metals, its reflectance near 633 nm missed the measured one by 4 percentage points in the median, but by 19 to 28 in copper, TiN and AuAl₂, and in an earlier test by 38 in VN."}, "notes": ["The spectrum is that of independent particles, without local fields or spin–orbit coupling. The free electrons' damping isn't calculated, but taken as 0.1 eV. The transitions between bands are smeared by 0.1 eV, and their lifetimes, which would smooth peaks and dips, are left out.", "A reflectance is a flat surface's at normal incidence, and the colour is that of its mirror reflection in daylight. They and ε are means over polarisations. The film is free-standing and has that mean ε, and the sunlight is AM1.5G. The sphere is far smaller than the wavelength, and a value for a range is a mean over photon energy.", "r²SCAN misplaces the f levels of La, so the transitions from or to them are unreliable.", "The lowest plasmon is taken as the first energy at which ε₁ rises through zero with an ε₂ under 2, or under 5 if that zero is sharp. The strongest peak of energy loss can lie far higher. Over 8 eV ε₁ often grazes zero, so the plasmon can be many eV wide, and another zero could have counted. Its energy hasn't been tested against measurement."], "values": {"unscreened_plasma_energy_of_free_electrons_eV": 2.68, "least_unscreened_plasma_energy_over_polarisations_eV": 1.76, "polarisation_of_plasmon_and_onset": "across c", "lowest_plasmon_eV": 14.16, "interband_onset_eV": null, "reflectance_percent": {"450 nm": 52, "550 nm": 57, "633 nm": 58, "650 nm": 59}, "permittivity_at_633_nm": {"ε1": 0.41, "ε2": 27}, "interband_ε2": {"0.5 eV": 25, "0.75 eV": 23, "1 eV": 26, "1.25 eV": 36, "1.5 eV": 38, "2 eV": 26, "3 eV": 18, "5 eV": 11}, "colour_CIELAB": {"L*": 80, "a*": 0, "b*": 3, "C*": 3}, "sunlight_absorbed_by_an_opaque_piece_percent": 43, "daylight_through_a_10_nm_film_percent": 18, "width_of_hyperbolic_range_eV": 0.0, "absorption_of_a_small_sphere_in_water_um2_per_um3": {"400 to 700 nm": 12, "700 to 1350 nm": 3.0}, "mean_interband_ε2_from_800_to_2500_nm": 29}, "structure": {"cell": {"a": 6.253, "c": 11.459}, "sites": [["La", "4i", 0, 0.5, 0.1965], ["Ir", "1a", 0, 0, 0], ["Ir", "2e", 0, 0.5, 0.5], ["Ga", "2g", 0, 0, 0.2255], ["Ga", "2h", 0.5, 0.5, 0.1893], ["Ga", "4j", 0.2892, 0.2892, 0], ["Ga", "8r", 0.2453, 0.2453, 0.3857]], "relaxed_in": "r²SCAN", "starting_structure": "a guess, made by putting other elements into a known structure and scaling its cell"}, "ground_state": {"method": "r²SCAN", "program": "dft", "energy_above_hull_meV_per_atom": 22, "magnetic_order": "none"}, "notes_on_the_results": {"notes": ["The free electrons' plasma energy is 2.68 eV (3.0 across c and 1.8 along c). The plasmon is given for light polarised across c, where the crystal conducts best. That polarisation's ε₁ first rises through zero at 0.54 eV, but with an ε₂ of 24 that is too damped to count as a plasmon. The lowest zero that is sharp, or has little loss, is the plasmon at 14.16 eV.", "Up to 8 eV, the mean ε₂ of the transitions between bands has a local peak of 39 at 1.6 eV. For light polarised across c, the ε₂ of the transitions between bands is already over 1 at 0.3 eV, the lowest energy that is looked at, so no onset is given. A clear window, in which it stays under 1 just above the plasmon, is looked for only where the plasmon lies under 5 eV.", "At 633 nm, by axis, ε is −2.1 + 26i across c and 5.5 + 27i along c. Depending on the polarisation, it reflects 59% across c and 56% along c, a contrast of 4 points by the unrounded values.", "The absorption of a small sphere of it in water has no strong, clear peak between 0.5 and 5 eV, but rises to 49 μm² per μm³ by 5 eV. The sphere's plasmon needs ε₁ near −3.5 and a small ε₂.", "From 1.81 eV to 2.15 eV, ε₁ is negative for one polarisation and positive for another, and that is the widest of several such stretches. But to count as hyperbolic it has to be larger in size than ε₂ in both, and no such range is 0.05 eV wide. Within that stretch it comes nearest at 1.96 eV, where ε is −2.1 + 26i across c and 5.5 + 27i along c."]}, "run_times": {"this_property": ["r²SCAN single point with independent-particle optics (23 atoms, 128 k-points, 345 bands, k·p interpolation between the k-points): 8.0 min on 4 vCPUs (Intel Xeon)."]}}